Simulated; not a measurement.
{"formula": "SrCa(CO3)2", "space_group": "Pmc2_1", "property": "Seebeck coefficient against doping and temperature", "of": {"carriers": "electrons"}, "method": {"name": "Boltzmann equation at a constant relaxation time, on HSE06's bands with spin–orbit coupling, as our own script fitted them to its levels and r²SCAN's", "program": "The DFT code and BoltzTraP2 26.3.1", "known_error": "In our only tests with gaps over 1 eV in r²SCAN, on three oxides and TiCoSb, whose gaps reach 2.2 eV, it fell short of all 14 measured coefficients, typically by a third."}, "notes": ["BoltzTraP2 interpolated the bands from 123 k-points that symmetry leaves distinct, and misses further points near the edges by about 1 meV.", "Each mass is that of one parabolic band with as many electrons and the same conductivity or Seebeck coefficient.", "The values without an axis are for grains of all orientations side by side.", "While one sign of carrier conducts, the coefficient depends on how the relaxation time changes with energy, and not on its length. The second set of values has scattering in proportion to the density of states, which in doped crystals missed measurements by more, nearly always falling short, and sometimes had the wrong sign.", "The highest power factor is sought among the dopings of 10¹⁷ to 10²¹ per cm³ that give the coefficient the carriers' own sign, and leave the Fermi level within 0.5 eV of the gap.", "Doping only moves the Fermi level in the static crystal's bands, which is crude at 10²¹ per cm³. Phonon drag and polarons are left out, and whether the crystal can be so doped or so heated isn't calculated.", "The remaining notes are on the crystal's structure and ground state.", "The gap in r²SCAN is typically 20 to 30% too narrow, by our tests."], "structure": {"cell": {"a": 5.246, "b": 6.393, "c": 7.343}, "sites": [["Sr", "2a", 0, 0.1115, 0], ["Ca", "2b", 0.5, 0.4823, 0.2947], ["C", "2a", 0, 0.4139, 0.5835], ["C", "2b", 0.5, 0.0383, 0.3222], ["O", "2a", 0, 0.2436, 0.6702], ["O", "2b", 0.5, 0.1504, 0.881], ["O", "4c", 0.211, 0.4923, 0.041], ["O", "4c", 0.2884, 0.1372, 0.2967]], "relaxed_in": "r²SCAN", "starting_structure": "a calculated one from the Materials Project"}, "values": {"net_doping_per_cm3": [1e+18, 1e+19, 1e+20, 1e+21], "seebeck_coefficient_microvolt_per_K": {"300 K": [-494, -299, -124, -49], "600 K": [-595, -398, -212, -87], "900 K": [-666, -468, -276, -119]}, "seebeck_coefficient_with_scattering_by_density_of_states_microvolt_per_K": {"300 K": [-442, -248, -81, 5], "600 K": [-526, -329, -139, 2], "900 K": [-583, -385, -191, -26]}, "seebeck_coefficient_by_axis_microvolt_per_K": {"a": {"300 K": [-498, -302, -128, -53], "600 K": [-603, -406, -220, -92], "900 K": [-674, -476, -284, -124]}, "b": {"300 K": [-505, -309, -132, -46], "600 K": [-609, -411, -224, -87], "900 K": [-677, -479, -286, -122]}, "c": {"300 K": [-489, -293, -118, -45], "600 K": [-583, -386, -199, -80], "900 K": [-652, -455, -263, -110]}}, "conductivity_over_relaxation_time_1e18_per_ohm_m_s": {"300 K": [0.031, 0.31, 2.9, 18], "600 K": [0.026, 0.26, 2.5, 16], "900 K": [0.02, 0.2, 1.9, 13]}, "conductivity_over_relaxation_time_by_axis_1e18_per_ohm_m_s": {"a": {"300 K": [0.038, 0.38, 3.6, 26], "600 K": [0.033, 0.33, 3.2, 23], "900 K": [0.026, 0.26, 2.5, 19]}, "b": {"300 K": [0.012, 0.12, 1.2, 9.4], "600 K": [0.011, 0.11, 1.1, 7.9], "900 K": [0.0089, 0.088, 0.85, 6.4]}, "c": {"300 K": [0.043, 0.43, 3.9, 20], "600 K": [0.034, 0.34, 3.1, 18], "900 K": [0.025, 0.25, 2.3, 15]}}, "fermi_level_above_the_conduction_band_bottom_eV": {"300 K": [-0.08, -0.02, 0.06, 0.25], "600 K": [-0.23, -0.11, 0.02, 0.23], "900 K": [-0.41, -0.23, -0.05, 0.18]}, "conductivity_mass_in_electron_masses": {"300 K": [0.91, 0.92, 0.96, 1.5], "600 K": [1.1, 1.1, 1.1, 1.7], "900 K": [1.4, 1.4, 1.5, 2.1]}, "seebeck_mass_in_electron_masses": {"300 K": [1.0, 1.0, 1.0, 1.6], "600 K": [1.1, 1.1, 1.1, 1.5], "900 K": [1.3, 1.3, 1.3, 1.5]}, "highest_power_factor_over_relaxation_time_1e10_W_per_m_K2_s": {"300 K": 4.5, "600 K": 13, "900 K": 20}, "doping_at_that_power_factor_per_cm3": {"300 K": 8e+19, "600 K": 5e+20, "900 K": 5e+20}, "seebeck_coefficient_at_that_power_factor_microvolt_per_K": {"300 K": -139, "600 K": -117, "900 K": -158}, "gap_of_these_bands_eV": 6.78}, "ground_state": {"method": "r²SCAN", "program": "dft", "energy_above_hull_meV_per_atom": 3, "magnetic_order": "none"}, "notes_on_the_results": {"notes": ["The bands are r²SCAN's, corrected by a fit to HSE06's own levels at 39 k-points. Near the edges the fit misses a point that is left out of it by about 3 meV, on average.", "The bands have a gap of 6.78 eV, against a gap of 5.49 eV in r²SCAN with spin–orbit coupling.", "Within 0.3 eV of their bottom, the conduction bands have minima at Γ (one valley) and at Γ (one valley, 0.18 eV higher)."]}, "run_times": {"this_property": ["r²SCAN+SOC single point with band energies, 5 runs (20 atoms, 54 k-points): from 14 s (bands at 4 k-points) to 71 s (bands at 95 k-points) on 16 vCPUs (AMD EPYC), summing to 2.6 min.", "Gaussian-process model of a hybrid's correction to the bands, 3 runs: 1 to 2 s each on 4 vCPUs (Intel Xeon), summing to 4 s.", "HSE06+SOC single point with band energies, 2 runs (20 atoms, 16 k-points, light settings): 2.5 min (bands at 12 k-points) and 3.4 min (bands at 18 k-points) on 16 vCPUs (AMD EPYC).", "BoltzTraP2, band interpolation and Boltzmann transport (20 atoms, 24 bands, 123 irreducible k-points): 6 s on 4 vCPUs (AMD EPYC).", "BoltzTraP2, band interpolation and search for valleys (20 atoms, 24 bands, 123 irreducible k-points): 2 s on 4 vCPUs (Intel Xeon).", "Together these used 2.3 vCPU-hours."]}}